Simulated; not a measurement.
{"formula": "BaAl4O7", "space_group": "Pnma", "property": "vacancy", "of": {"defect": "O vacancy", "site": ["O", "4c", 0.3384, 0.25, 0.7082], "charge": 0}, "method": {"name": "r²SCAN supercell, relaxed in a fixed cell", "program": "dft", "known_error": "In 25 pure metals the vacancy's energy was 0.3 eV from the measured one on average and up to 1.1 eV off, and O's in twelve oxides 0.8 eV and up to 1.9; no alloy or metallic compound was checked, and of magnetic compounds only two oxides, whose O vacancies were 0.3 and 0.9 eV too high."}, "notes": ["It is in a supercell of 96 atoms that repeats every 9.8 Å.", "In the compound the chemical potential of O is at most its element's, and wherever it is lower, the vacancy costs less by as much.", "Only the neutral defect was calculated, though in a crystal with a gap a charged one may cost less.", "An element's sites are numbered in the order in which the structure lists them.", "The remaining notes are on the crystal's structure and ground state.", "The gap in r²SCAN is typically 20 to 30% too narrow, by our tests."], "caution": "The crystal's structure or ground state is in some doubt; see the notes after the results.", "structure": {"cell": {"a": 10.264, "b": 12.891, "c": 4.898}, "sites": [["Ba", "4c", 0.1664, 0.25, 0.2266], ["Al", "8d", 0.0922, 0.6319, 0.2937], ["Al", "8d", 0.1569, 0.0016, 0.7997], ["O", "4c", 0.3384, 0.25, 0.7082], ["O", "8d", 0.0693, 0.1162, 0.8024], ["O", "8d", 0.1097, 0.6134, 0.6454], ["O", "8d", 0.1899, 0.5312, 0.1453]], "relaxed_in": "r²SCAN", "starting_structure": "a calculated one from the Materials Project"}, "values": {"formation_energy_with_its_atom_put_in_its_element_eV": 6.15, "the_same_with_no_atom_moved_eV": 6.68, "element_as": "O₂ molecules", "change_of_net_moment_muB": 0.0}, "ground_state": {"method": "r²SCAN", "program": "dft", "energy_above_hull_meV_per_atom": 40, "magnetic_order": "none"}, "notes_on_the_results": {"notes": ["Of the sites that DFT relaxed, the cheapest is O1.", "Relaxing moves the nearest atoms: 2 Al by 0.17 Å inwards on average. The only distance that shortens by 0.4 Å or more, to under 3.6 Å, is Ba–O, from 3.98 to 3.42 Å.", "The crystal's gap in r²SCAN is 5.06 eV, and the vacancy leaves 2.0 electrons in it, about 1.9 eV above the valence band.", "A learned potential (PET-OMat) gave DFT its first guesses, and found no other low minimum by pushing the atoms around this vacancy. From the undistorted crystal, DFT reached the same energy. Also relaxed: O2, 0.04 eV higher (its largest move is Ba's 0.25 Å, its shortest new contact is Al–Al at 2.69 Å and its highest filled level lies about 1.7 eV above the valence band); O3, 0.09 eV higher (its largest move is O's 0.43 Å, its shortest new contact is Al–Al at 2.67 Å and its highest filled level lies about 1.9 eV above the valence band); O4, 0.70 eV higher (its largest move is O's 0.21 Å and its highest filled level lies about 1.4 eV above the valence band).", "The remaining notes are on the crystal's structure and ground state.", "The crystal's relaxation began in space group Pmc2_1 with 48 atoms in the primitive cell, and ended within 0.03 Å of the higher symmetry of space group Pnma.", "Another structure of this formula, one built by analogy with a form of SrAl₄O₇, in space group C2/c, lies 24 meV per atom below the crystal."]}, "run_times": {"this_property": ["The learned potential PET-OMat, relaxations of a supercell with a vacancy (95 atoms, 4 defect positions): 99 s on 16 vCPUs (Intel Xeon).", "r²SCAN relaxation in a fixed cell, 7 runs (4 k-points): from 29 s to 35 s (both of those: 95 atoms, 6 steps) on 16 vCPUs (AMD EPYC), summing to 3.7 min.", "r²SCAN single point, 20 runs: from 15 s (95 atoms, 4 k-points) to 81 s (95 atoms, 3×3×3 k-mesh) on 16 vCPUs (AMD EPYC), summing to 10 min.", "r²SCAN single point (48 atoms, 8 k-points): 18 s on 4 vCPUs (AMD EPYC).", "Together these used 4.2 vCPU-hours.", "Its runs, timed or not, include those on the perfect crystal, but not any shared ones behind its element's energy."]}}